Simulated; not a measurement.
{"formula": "TlNiCo3O8", "space_group": "C2/m", "property": "band gap and magnetic moments under pressure", "method": {"name": "r²SCAN+U (U = 2.4 eV on Ni and 2.3 eV on Co), from cells of slightly less and more volume with the shape and atoms relaxed, at 0 K", "program": "dft", "known_error": "In our tests of r²SCAN on nine mostly stiff crystals without moments, the gap's dE/d ln V was on average 1.0 eV from the measured one and its dE/dP 7 meV per GPa, though a soft crystal's error per GPa can be many times that, and those tests say nothing of a magnet's slopes."}, "notes": ["The slopes leave out spin–orbit coupling, which can change them.", "The remaining notes are on the crystal's structure and ground state.", "In our tests on oxides, the gap in r²SCAN with a U missed measured ones by 0.5 eV on average, and was about as often too wide as too narrow.", "r²SCAN+U can choose the wrong magnetic order, or give one to a crystal that really has none.", "With a U, an order of the d orbitals can distort a crystal far more than it really does."], "caution": "Some of these results are doubtful; see the notes after them.", "values": {"gap_slope_with_pressure_meV_per_GPa": -9.0, "gap_slope_with_log_volume_eV": 0.85, "least_direct_gap_slope_with_log_volume_eV": 1.18, "log_moment_slope_with_log_volume": 1.06, "hydrostatic_bulk_modulus_GPa": 95.0}, "structure": {"cell": {"a": 9.811, "b": 5.621, "c": 6.526, "beta": 122.82}, "sites": [["Tl", "2a", 0, 0, 0], ["Ni", "2d", 0, 0.5, 0.5], ["Co", "2c", 0, 0, 0.5], ["Co", "4f", 0.25, 0.25, 0.5], ["O", "4i", 0.2244, 0, 0.6713], ["O", "4i", 0.2463, 0, 0.3027], ["O", "8j", 0.0214, 0.2492, 0.3244]], "relaxed_in": "r²SCAN+U (U = 2.4 eV on Ni and 2.3 eV on Co)", "starting_structure": "a calculated one, made by putting other elements into a structure from the Materials Project or the Crystallography Open Database and relaxing it with the learned potential PET-OMat"}, "ground_state": {"method": "r²SCAN+U", "program": "dft", "energy_above_hull_meV_per_atom": 87, "band_gap_eV": 0.19, "band_gap_with_spin_orbit_eV": 0.19, "magnetic_order": "antiferromagnetic"}, "notes_on_the_results": {"notes": ["With 1% less and more volume (steps of 0.01 in ln V), and the shape and atoms relaxed, in the same magnetic order, the pressure changes by +0.98 and −0.92 GPa, which is a bulk modulus of 95.0 GPa. Each 1% of volume changes a by 0.24%, b by 0.17% and c by 0.67%, and the angles too.", "The r²SCAN+U gap changes by −8 meV when squeezed and by +9 meV when stretched, so dE/d ln V is 0.85 eV and dE/dP is −9.0 meV per GPa.", "The least direct gap changes by −11 meV when squeezed and by +12 meV when stretched, so its dE/d ln V is 1.18 eV and its dE/dP is −12.5 meV per GPa.", "The integral of the spin density's size, which is 0.25 μB per atom, changes by −1.04% when squeezed and by +1.08% when stretched, so d ln m/d ln V is 1.06.", "A slope of under 1 eV in the volume is within the method's error, so even its sign is unsure.", "The remaining notes are on the crystal's structure and ground state.", "The crystal's relaxation began in space group R-3m with 13 atoms in the primitive cell, and didn't keep that symmetry."]}, "run_times": {"this_property": ["r²SCAN+U relaxation in a fixed cell, 7 runs (26 atoms, 144 k-points, spin-polarised): from 25 s (3 steps) to 1.7 min (4 steps) on 16 vCPUs, summing to 6.0 min.", "r²SCAN+U single point with band energies, 3 runs (26 atoms, 144 k-points, bands at 134 k-points, spin-polarised): 24 s to 2.2 min each on 16 vCPUs, summing to 3.6 min.", "Together these used 2.5 vCPU-hours."]}}